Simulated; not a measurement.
{"formula": "KMgCrBr6", "space_group": "P-31c", "property": "magnetocrystalline anisotropy and orbital moments", "method": {"name": "r²SCAN with spin–orbit coupling, in the projected form, by second variation", "program": "dft", "known_error": "On insulators with first-row d³ or high-spin d⁵ ions in our tests, it missed the measured anisotropy by up to 0.35 meV per magnetic atom. On eight of those in the DFT code, second variation missed by up to 0.13 meV, which was half of that crystal's measured value, and gave the wrong sign for one with a tiny anisotropy. r²SCAN has no unique form for spins that can tilt. On 60 random magnets with small cells, in the DFT code but with older PAW data and coarser k-meshes, the spin–orbit part in its multicollinear form, which we trust less, differed from the projected form's by a median of 21%, and had the other sign for 6. In the projected form, second variation came within 10% of self-consistent runs for 56 of the 58 of those that had both."}, "notes": ["These values belong to the calculated collinear order, which may well not be the real one, and another order would have others.", "The anisotropy is for 0 K, and includes the dipolar energy. We haven't tested the orbital moments against measurements.", "The remaining notes are on the crystal's structure and ground state.", "In our tests on five chlorides and bromides, the gap in r²SCAN with a U was up to 1.5 eV too narrow.", "r²SCAN+U+rVV10 can choose the wrong magnetic order, or give one to a crystal that really has none."], "caution": "Some of these results are doubtful; see the notes after them.", "values": {"anisotropy_constant_MJ_per_m3": 0.0029, "anisotropy_energy_meV_per_magnetic_atom": 0.0049, "easy_axis": "c", "direction_is_clear_of_the_known_error": false, "spin_magnetisation_T": 0.13, "orbital_moments_μB": {"spins along c": {"Cr": 0.014, "Br": 0.003}, "spins along [1 −1 0]": {"Cr": 0.013, "Br": 0.002}}}, "structure": {"cell": {"a": 6.697, "c": 14.14}, "sites": [["K", "2b", 0, 0, 0], ["Mg", "2c", "1/3", "2/3", 0.25], ["Cr", "2d", "2/3", "1/3", 0.25], ["Br", "12i", 0.0149, 0.3742, 0.6459]], "relaxed_in": "r²SCAN+U+rVV10 (U = 1 eV on Cr)", "starting_structure": "a calculated one from the Alexandria database"}, "ground_state": {"method": "r²SCAN+U+rVV10", "program": "dft", "energy_above_hull_meV_per_atom": 32, "magnetic_order": "ferromagnetic", "kind_of_order_is_decided_in_this_method": false}, "notes_on_the_results": {"notes": ["Spin–orbit coupling is added to the collinear state by second variation. In r²SCAN the spin moments within atomic spheres are Cr 2.85 μB. This calculation leaves out the U, so its moments and gap differ from the ground state's. Without spin–orbit coupling, and on a rough k-mesh, the gap is about 2.4 eV.", "The easy axis comes out as c. Spins at right angles to it, along [1 −1 0], cost 0.0049 meV per magnetic atom more, so K = 0.0029 MJ/m³. K is less than semilocal functionals usually miss by in an insulator, so which direction is easier isn't settled.", "In meV per magnetic atom, the energy along [1 −1 0] less that along c is made of +0.0076 from spin–orbit coupling in second variation and −0.0027 from the dipolar fields between the atoms (without a sample's shape). Half the change in each element's spin–orbit energy is K −0.0002, Mg +0.0001, Cr −0.0068, Br +0.0135. That splits what two elements cause together equally between them, and would add up to the first part if second order were exact.", "Orbital moments are means over a site's atoms, projected on orthogonalised (Löwdin) atomic orbitals, in second variation, and positive where parallel to the atom's spin.", "The anisotropy field 2|K|/M would be 0.057 T and the hardness 0.47, but no field, magnetic hardness or energy product is given as a value, since K's sign isn't settled.", "The dipolar part is summed over the spin density of the run without spin–orbit coupling. It leaves out each atom's field on itself, taking an atom to be all the points that lie nearest to it. With touching spheres as the atoms, it would be −0.0029 meV per magnetic atom, in place of −0.0027.", "In its projected form, r²SCAN sees the spin density only along the direction that is being tested, so a tilt of the spins away from that direction has no exchange field.", "The finest k-mesh has 256 points, with a smearing of 0.05 eV. The directions are compared by their free energies at that smearing. The PAW data and the cutoff, of 528 eV, are the defaults of the DFT code.", "The remaining notes are on the crystal's structure and ground state.", "The magnetic order is undecided, since the lowest states are too close to rank with confidence."]}, "run_times": {"this_property": ["r²SCAN single point (18 atoms, 32 k-points, spin-polarised): 19 s on 4 vCPUs (Intel Xeon).", "NumPy and SciPy, dipolar sum over the spin density: 21 s on 4 vCPUs (Intel Xeon).", "r²SCAN single point with force-theorem magnetic anisotropy, continued from the converged state, 2 runs (18 atoms, 32 k-points, spin-polarised): 54 s and 2.2 min (256-point k-mesh for the non-self-consistent bands) on 4 vCPUs (Intel Xeon).", "Together these used 15 vCPU-minutes."]}}